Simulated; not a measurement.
{"property": "XPS core-level shifts at a defect", "host": "bulk hexagonal BN", "formula": "BN", "space_group": "P6_3/mmc", "defect": "C on a site of N", "symbol": "C_N(-1)", "charge": -1, "series": ["Core-level shifts of the host's atoms around a guest on a site of N in bulk hexagonal BN"], "method": "Every value is calculated by DFT, and not measured, in the plane-wave PAW program VASP 6.6.1. The cell has 168 sites, on the measured lattice (Wyckoff, Crystal Structures, volume 1, 1963), with one mean-value k-point, a cutoff of 410 eV and the PAW files B_GW, C and N. The start is the lowest state of this charge in an earlier search of many sites, shapes and spins, in r²SCAN and HSE06. Its relaxation is in the meta-GGA r²SCAN, as a closed shell. That state's bonds, charges and core levels are used to choose at most three atoms, within 5.5 Å of the defect. On that structure, r²SCAN, the screened hybrid HSE06 and the GGA PBEsol give each one's binding energy as the difference of two total energies (ΔSCF), without and with a whole core hole. Its electron leaves the cell, the valence electrons relax, and the atoms and the other core electrons are held. The hole has no spin, and there is no spin–orbit coupling. Such an energy holds a constant of the PAW file, so only its shift is given, from a reference in the same supercell. Our own code aligns each cell with the perfect one by its far atoms' core levels, and takes out the potential of a charged defect's images, as Kumagai and Oba's point charges (Phys. Rev. B 89, 195205) in the crystal's calculated static permittivity. Bader charges are from critic2, with the smooth valence density summed in the whole density's basins, so they can differ from all-electron ones. The warm-ups start from neutral atoms' density, which in a charged cell draws a harmless warning from VASP's mixer (BRMIX).", "definitions": "A positive shift is to a higher binding energy. It's that between two peaks of one sample, with one Fermi level, in the limit of few defects. A defect that moves the Fermi level also moves all the peaks together, which isn't counted. A charged defect's own potential is counted, with no screening by free carriers or by a nearby defect of the other sign. The initial-state part is from the Kohn–Sham core level in the ground state, and the screening part is the rest, which is negative where the electrons screen the hole better than at the reference. The final state is the one that an SCF with a closed shell reached, and there are no satellites, widths or intensities. Few atoms lie beside a dilute defect, so a shift doesn't show that its peak could be seen. A small v is a vacancy.", "lab_check": "This method missed its lab check, whose mark was a mean miss of 25%. On 36 shifts of a host's atom with one or two known bonds changed, r²SCAN's mean miss was 0.63 eV, or 56% of the measured shifts' mean size (59% in HSE06 and 52% in PBEsol). Of the 34 that were measured at 0.3 eV or more, it gave 33 the right sign and 1 almost no shift, but it gave the smaller shift of Si–H in silicon the wrong sign. All are lines of O, C, Si, Ge or As, so no metal's line was checked, and none was measured at a lone defect in a bulk crystal. They are of the same bond at a surface, at an interface or in a film, where its strain, screening and charge differ. Our shift was too large in 13 of the 14 where our defect was charged (mostly O–H), and too small in 15 of the 22 where it was neutral. On 6 shifts between two forms of a guest, mostly in heavily doped or implanted samples, r²SCAN's mean miss was 2.55 eV (89%), with every sign right. Most of that miss is from two shifts in SiO₂ between forms of opposite charge, which it made about 2.5 times too large.", "known_error": "In our tests in r²SCAN, a cell about twice as large moved 35 shifts at 16 charged defects by a mean 0.02 eV (1.5% of their mean size) and at most 0.08, and 12 shifts at 6 neutral ones by a mean 0.04 eV (6%) and at most 0.15, at a deep defect in silicon. A cutoff of 600 eV with harder PAW files for the light elements moved 20 shifts by a mean 0.01 eV (0.7%). Like atoms' core levels in the perfect cells differ by up to 0.04 eV, and mostly by under 0.01, so a shift of under 0.1 eV means little. Searching 61 defects again, with three times the random moves, found a lower state at 7 of their 183 stable charges (4%).", "notes": ["C's own line isn't given, as this defect is the reference for C's other forms in this crystal.", "In our test on one pair of gas molecules, the frozen core of this PAW file for B made the B 1s shift 7% larger than all-electron ΔSCF's in PySCF."], "lines": [{"line": "B 1s", "atom": "B2", "which": "the B whose bonds the defect changes most, or one of several such, which is on or near a site of its own, 1.5 Å from the nearest part of the defect", "neighbours_in_r²SCAN": "1 C at 1.46 Å and 2 N at 1.47 Å", "Bader_charge_in_r²SCAN_e": 2.1, "against": "the line of B in the perfect crystal", "shift_eV": {"r²SCAN": -2.89, "HSE06": -2.93, "PBEsol": -2.74}, "agreement_between_methods": "The three methods agree on the sign. They span 0.19 eV, or 7% of their mean size.", "parts_in_r²SCAN_eV": {"initial_state": -2.58, "screening": -0.31}, "alignment_and_images_included_in_r²SCAN_eV": -0.68, "reference_sites_in_r²SCAN": [{"neighbours": "3 N at 1.45 Å", "Bader_charge_e": 2.22}]}, {"line": "N 1s", "atom": "N7", "which": "of the N at and around the defect, the one with the largest initial-state shift, which is on or near a site of its own, 2.5 Å from the nearest part of the defect", "neighbours_in_r²SCAN": "3 B at 1.42 to 1.47 Å", "Bader_charge_in_r²SCAN_e": -2.22, "against": "the line of N in the perfect crystal", "shift_eV": {"r²SCAN": -1.32, "HSE06": -1.34, "PBEsol": -1.28}, "agreement_between_methods": "The three methods agree on the sign. They span 0.06 eV, or 5% of their mean size.", "parts_in_r²SCAN_eV": {"initial_state": -1.25, "screening": -0.07}, "alignment_and_images_included_in_r²SCAN_eV": -0.67, "reference_sites_in_r²SCAN": [{"neighbours": "3 B at 1.45 Å", "Bader_charge_e": -2.22}]}], "structure_in_r²SCAN": {"shape": "One C lies on a 3-fold site of N, with 3 B at 1.46 Å.", "largest_force_eV_per_Å": 0.02, "triplet_above_the_closed_shell_at_this_structure_and_k_point_eV": 3.81, "nearest_and_most_shifted_atoms": {"columns": "atom, x, y and z (Å from the defect's middle), Bader charge (e), and initial-state shift (eV; B 1s and N 1s) from its own site in the perfect crystal, or for one of the defect's own atoms from its reference", "rows": ["C1 0.000 0.000 0.000 -2.50 –", "B2 0.000 -1.462 0.001 +2.10 -2.58", "B3 -1.267 0.731 0.001 +2.10 -2.57", "B4 1.267 0.731 0.001 +2.10 -2.58", "N5 1.269 -2.198 0.002 -2.22 -1.25", "N6 -1.269 -2.198 0.002 -2.22 -1.25", "N7 1.271 2.197 0.001 -2.22 -1.25", "N8 -1.271 2.197 0.001 -2.22 -1.25", "N9 2.540 0.001 0.001 -2.22 -1.25", "N10 -2.540 0.001 0.002 -2.22 -1.25", "B11 0.000 2.890 0.001 +2.21 -1.06", "B12 2.504 -1.445 0.002 +2.21 -1.05", "B13 -2.504 -1.445 0.002 +2.21 -1.05", "B14 -0.003 -0.043 -3.303 +2.22 -0.58", "B15 -0.003 -0.043 3.306 +2.22 -0.58", "N16 1.249 0.681 -3.333 -2.22 -0.63"]}, "primitive_cell_Å": ["2.5040 0.0000 0.0000", "-1.2520 2.1685 0.0000", "0.0000 0.0000 6.6610"], "supercell_matrix": [[-2, 3, -1], [-2, 3, 1], [5, 3, -1]], "nearest_image_Å": 12.8}, "run_times": ["r²SCAN relaxation in VASP, with core levels and a triplet's single point (168 atoms): 270 s on 16 vCPUs (AMD EPYC).", "r²SCAN relaxation of the perfect cell in VASP, with core levels (168 atoms): 107 s on 16 vCPUs (AMD EPYC).", "r²SCAN single point in VASP, and its Bader charges in critic2, 2 runs (168 atoms): 149 to 213 s each on 16 vCPUs (AMD EPYC).", "r²SCAN single points without a core hole and with each, in VASP, from a semilocal warm-up, 3 runs (168 atoms): 299 to 498 s each on 16 vCPUs (AMD EPYC, Intel Xeon).", "HSE06 single point without a core hole, in VASP, from a semilocal warm-up, 2 runs (168 atoms): 433 to 569 s each on 16 vCPUs (AMD EPYC, Intel Xeon).", "HSE06 single point with a core hole, in VASP, from a semilocal warm-up, 4 runs (168 atoms): 361 to 530 s each on 16 vCPUs (AMD EPYC, Intel Xeon).", "PBEsol single points without a core hole and with each, in VASP, from a semilocal warm-up, 3 runs (168 atoms): 134 to 186 s each on 16 vCPUs (AMD EPYC).", "PBEsol single point without a core hole, in VASP, from a semilocal warm-up (168 atoms): 57 s on 16 vCPUs (AMD EPYC)."]}